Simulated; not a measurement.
{"material": "amorphous La₁O₀.₉₁N₀.₃₉ on GaSb", "family": "amorphous insulators on silicon, germanium and other cubic channels", "design": {"channel": "GaSb", "host": "La", "guest": null, "share": 0.5, "nitrogen": 0.3}, "what": "one periodic stack of amorphous La₁O₀.₉₁N₀.₃₉ and GaSb(001), with two interfaces", "formula": "Ga48La61N27O63Sb40", "method": "A stack is periodic, with two abrupt interfaces on GaSb(001), and has no native oxide, interlayer, hydrogen or fixed charge. Both of the channel's faces end in Ga. The insulator has just enough extra anions to take the electrons of the faces' cut bonds. The insulator was melted and quenched between the faces by the learned potential PET-MAD, with every mass set to 25 u, under restraints that keep the channel whole, its back bonds free of anions, the anions apart and the film unpolarised. Then r²SCAN relaxed it for up to about eight steps at one k-point, with the channel's inner planes held, and lined up the two sides by the potentials at their atoms. The insulator's edges are medians over 6 cells of the glass alone, which PET-MAD quenched and r²SCAN relaxed. They are from PBE0 with 1/ε∞ of exact exchange, in one snapshot of PET-MAD's zero-point and 300 K vibrations. The channel's edges are HSE06's at r²SCAN's lattice, with the valence edge raised as spin–orbit coupling raises r²SCAN's. The code is our DFT code, but for the channel's lattice and spin–orbit shift and the glass's ε∞, which are VASP's.", "check_against_measurements": {"summary": "This method failed its check, against internal photoemission from one group on 12 channels and photoemission from seven groups on silicon. Between channels, a change in the insulator's conduction edge over the channel's valence edge was 0.68 eV off (root mean square), where 0.5 was allowed and predicting no change gives 0.70. A change of insulator was 0.69 eV off for electrons, against 0.64, and 0.87 for holes, against 0.92. Without silica, both were about twice as far off as predicting no change. Against internal photoemission, the conduction edges of insulators other than silica lay 0.5 eV too low on silicon, on average, and 0.5 eV too high on germanium. Barriers for holes were 0.7 eV too high on average, and Al₂O₃'s and HfO₂'s on silicon 0.9 to 2.3 eV too high. Nine of the alloy channels weren't compared, SiGe among them. The channel's gap, which the barrier for electrons subtracts, is unchecked, as are the density, the permittivity and the bonds.", "properties": {}}, "caveats": ["The potential feels no long-range field, and it sets where the ions near the interface end up, and so the interface's dipole. Melting eight pairs again in r²SCAN moved their mean barriers by up to 0.7 eV, and the standard errors leave that out.", "A stack has a gap if r²SCAN gives it over 0.3 eV at its one k-point. The others are averaged in, and the mean is unsound if they are the majority.", "By our own rule, a cell is partly crystallised if its cations' strongest Bragg peak is over half a perfect crystal's. Glassy ones have 0.15 to 0.4 of it, and some lie between.", "The hybrid's gaps of these glasses can miss those of real films by about 2 eV either way. Silica's is 9.9 eV against a measured 8.9 (Afanas'ev and Stesmans, 2000)."], "this_stack": {"electron_barrier_ev": 1.355, "hole_barrier_ev": 0.929, "r2scan_gap_at_one_k_point_ev": 0.022}, "mean_of_all_stacks": {"electron_barrier_ev": 1.049, "hole_barrier_ev": 1.235, "percent_with_a_gap": 80.0}, "partly_crystallised": false, "strongest_bragg_peak_of_the_cations": 0.365, "mean_atom_of_the_channel_faces": {"bonds_to_insulator_anions": 1.812, "bonds_to_insulator_cations": 0.0, "bonds_along_the_face": 0.125, "share_with_under_four_bonds": 0.062}, "largest_force_left_ev_angstrom": 0.446, "quench_ps": 13.8, "structure_from_learned_potential": {"lattice_angstrom": [[12.272, 0.0, 0.0], [0.0, 12.272, 0.0], [0.0, 0.0, 37.246]], "sites_fractional": [["Ga", 0.0374, 0.0274, 0.4166], ["Ga", 0.2395, 0.2246, 0.4132], ["Ga", 0.9577, 0.4406, 0.4225], ["Ga", 0.2481, 0.7334, 0.4106], ["Ga", 0.5753, 0.0461, 0.4271], ["Ga", 0.7636, 0.2393, 0.415], ["Ga", 0.5365, 0.5394, 0.4161], ["Ga", 0.7426, 0.7541, 0.4125], ["Sb", 0.1217, 0.3737, 0.3736], ["Sb", 0.396, 0.1212, 0.3777], ["Sb", 0.1328, 0.8767, 0.3733], ["Sb", 0.3833, 0.6233, 0.3705], ["Sb", 0.6316, 0.3776, 0.3759], ["Sb", 0.8859, 0.1193, 0.3721], ["Sb", 0.6255, 0.891, 0.3747], ["Sb", 0.8829, 0.6172, 0.3778], ["Ga", 0.0021, 0.2504, 0.3298], ["Ga", 0.2621, 0.008, 0.3317], ["Ga", 0.9995, 0.7475, 0.3317], ["Ga", 0.2485, 0.4975, 0.33], ["Ga", 0.5017, 0.2563, 0.3326], ["Ga", 0.7537, 0.0014, 0.3303], ["Ga", 0.5045, 0.7588, 0.3304], ["Ga", 0.7522, 0.5003, 0.3322], ["Sb", 0.125, 0.125, 0.2883], ["Sb", 0.375, 0.375, 0.2883], ["Sb", 0.125, 0.625, 0.2883], ["Sb", 0.375, 0.875, 0.2883], ["Sb", 0.625, 0.125, 0.2883], ["Sb", 0.875, 0.375, 0.2883], ["Sb", 0.625, 0.625, 0.2883], ["Sb", 0.875, 0.875, 0.2883], ["Ga", 0.0, 0.0, 0.2471], ["Ga", 0.25, 0.25, 0.2471], ["Ga", 0.0, 0.5, 0.2471], ["Ga", 0.25, 0.75, 0.2471], ["Ga", 0.5, 0.0, 0.2471], ["Ga", 0.75, 0.25, 0.2471], ["Ga", 0.5, 0.5, 0.2471], ["Ga", 0.75, 0.75, 0.2471], ["Sb", 0.125, 0.375, 0.2059], ["Sb", 0.375, 0.125, 0.2059], ["Sb", 0.125, 0.875, 0.2059], ["Sb", 0.375, 0.625, 0.2059], ["Sb", 0.625, 0.375, 0.2059], ["Sb", 0.875, 0.125, 0.2059], ["Sb", 0.625, 0.875, 0.2059], ["Sb", 0.875, 0.625, 0.2059], ["Ga", 0.0, 0.25, 0.1647], ["Ga", 0.25, 0.0, 0.1647], ["Ga", 0.0, 0.75, 0.1647], ["Ga", 0.25, 0.5, 0.1647], ["Ga", 0.5, 0.25, 0.1647], ["Ga", 0.75, 0.0, 0.1647], ["Ga", 0.5, 0.75, 0.1647], ["Ga", 0.75, 0.5, 0.1647], ["Sb", 0.125, 0.125, 0.1236], ["Sb", 0.375, 0.375, 0.1236], ["Sb", 0.125, 0.625, 0.1236], ["Sb", 0.375, 0.875, 0.1236], ["Sb", 0.625, 0.125, 0.1236], ["Sb", 0.875, 0.375, 0.1236], ["Sb", 0.625, 0.625, 0.1236], ["Sb", 0.875, 0.875, 0.1236], ["Ga", 0.9998, 0.0042, 0.0802], ["Ga", 0.2466, 0.2497, 0.0809], ["Ga", 0.9968, 0.5064, 0.0809], ["Ga", 0.2387, 0.7611, 0.0812], ["Ga", 0.4949, 0.0075, 0.082], ["Ga", 0.7496, 0.2486, 0.0821], ["Ga", 0.5014, 0.5047, 0.0833], ["Ga", 0.7478, 0.748, 0.0828], ["Sb", 0.1251, 0.3826, 0.0388], ["Sb", 0.3787, 0.1358, 0.0379], ["Sb", 0.1246, 0.8906, 0.0359], ["Sb", 0.3836, 0.6448, 0.0445], ["Sb", 0.6268, 0.3805, 0.0418], ["Sb", 0.8755, 0.1351, 0.0382], ["Sb", 0.615, 0.8715, 0.0437], ["Sb", 0.8735, 0.6346, 0.0396], ["Ga", 0.9735, 0.2935, 0.9934], ["Ga", 0.2818, 0.0026, 0.9876], ["Ga", 0.9721, 0.7785, 0.9941], ["Ga", 0.3073, 0.4764, 0.0097], ["Ga", 0.4535, 0.3249, 0.0048], ["Ga", 0.7574, 0.9738, 0.0049], ["Ga", 0.4665, 0.7994, 0.9949], ["Ga", 0.767, 0.4851, 0.0008], ["O", 0.6354, 0.3227, 0.7441], ["O", 0.8912, 0.8668, 0.6433], ["La", 0.0722, 0.1649, 0.7373], ["O", 0.868, 0.8843, 0.9818], ["La", 0.0341, 0.2547, 0.4741], ["O", 0.7712, 0.3183, 0.5588], ["O", 0.9964, 0.9674, 0.4616], ["La", 0.8098, 0.7019, 0.6559], ["O", 0.9878, 0.4934, 0.6737], ["N", 0.5366, 0.3033, 0.5177], ["O", 0.3889, 0.6793, 0.8085], ["O", 0.7677, 0.5797, 0.7103], ["La", 0.2162, 0.3379, 0.5585], ["O", 0.9316, 0.145, 0.623], ["N", 0.3944, 0.8375, 0.7168], ["O", 0.2935, 0.5294, 0.9614], ["La", 0.0055, 0.5108, 0.7362], ["O", 0.1669, 0.9498, 0.8741], ["La", 0.8225, 0.9961, 0.4887], ["N", 0.0477, 0.3599, 0.7688], ["La", 0.6281, 0.4582, 0.6999], ["La", 0.1014, 0.073, 0.6421], ["La", 0.408, 0.8251, 0.4787], ["N", 0.2337, 0.7035, 0.4584], ["N", 0.4346, 0.9161, 0.8297], ["O", 0.4656, 0.324, 0.6835], ["La", 0.3267, 0.6231, 0.7022], ["La", 0.2498, 0.9995, 0.8137], ["N", 0.0365, 0.7125, 0.9544], ["La", 0.821, 0.2552, 0.8667], ["N", 0.698, 0.0073, 0.96], ["La", 0.4898, 0.4926, 0.5178], ["N", 0.5866, 0.528, 0.5801], ["N", 0.0801, 0.9988, 0.6985], ["O", 0.6756, 0.8007, 0.6235], ["N", 0.4376, 0.5438, 0.8898], ["O", 0.0177, 0.7433, 0.5108], ["La", 0.9194, 0.0249, 0.817], ["La", 0.9334, 0.7802, 0.5667], ["La", 0.7272, 0.31, 0.4922], ["La", 0.2532, 0.2719, 0.96], ["O", 0.8483, 0.472, 0.8745], ["N", 0.8615, 0.3358, 0.4418], ["O", 0.2086, 0.9889, 0.5926], ["La", 0.8845, 0.5527, 0.9287], ["N", 0.459, 0.3134, 0.9545], ["La", 0.2246, 0.7144, 0.9692], ["O", 0.8866, 0.41, 0.9805], ["N", 0.3567, 0.8771, 0.9717], ["La", 0.9997, 0.7759, 0.4528], ["O", 0.2327, 0.728, 0.9095], ["O", 0.5946, 0.8468, 0.8914], ["O", 0.9532, 0.7908, 0.7367], ["La", 0.0542, 0.7961, 0.8943], ["La", 0.6157, 0.1897, 0.6713], ["O", 0.8953, 0.6191, 0.6076], ["La", 0.4314, 0.5191, 0.6188], ["La", 0.8076, 0.6889, 0.8442], ["O", 0.8729, 0.1756, 0.4988], ["La", 0.2887, 0.3103, 0.6575], ["La", 0.9953, 0.4634, 0.8318], ["La", 0.5845, 0.1598, 0.944], ["O", 0.7296, 0.3446, 0.6625], ["O", 0.188, 0.4694, 0.8363], ["O", 0.4546, 0.5064, 0.4568], ["La", 0.432, 0.1832, 0.486], ["La", 0.2485, 0.5342, 0.893], ["N", 0.6713, 0.1495, 0.4479], ["O", 0.6283, 0.6539, 0.4305], ["O", 0.0647, 0.4471, 0.4603], ["N", 0.5894, 0.1236, 0.6115], ["O", 0.7145, 0.8153, 0.7058], ["La", 0.7777, 0.7072, 0.7545], ["N", 0.4951, 0.1082, 0.8923], ["La", 0.5796, 0.2912, 0.5793], ["La", 0.594, 0.9982, 0.8527], ["O", 0.2705, 0.5038, 0.6571], ["La", 0.4983, 0.713, 0.8582], ["La", 0.3422, 0.9722, 0.9036], ["La", 0.3552, 0.0395, 0.7122], ["La", 0.1972, 0.6801, 0.5271], ["La", 0.1849, 0.0241, 0.5326], ["O", 0.2783, 0.4896, 0.5177], ["O", 0.3103, 0.1117, 0.6548], ["N", 0.9138, 0.6053, 0.7916], ["La", 0.3067, 0.5267, 0.7912], ["O", 0.0228, 0.2207, 0.9533], ["O", 0.7564, 0.2092, 0.9212], ["N", 0.2713, 0.1618, 0.7526], ["N", 0.0964, 0.2012, 0.5338], ["O", 0.4462, 0.8832, 0.6184], ["O", 0.7156, 0.5439, 0.9579], ["O", 0.4848, 0.9958, 0.4652], ["La", 0.5058, 0.5208, 0.9458], ["O", 0.169, 0.6191, 0.7504], ["O", 0.822, 0.7188, 0.9063], ["O", 0.289, 0.8552, 0.5225], ["O", 0.08, 0.1004, 0.8021], ["N", 0.3701, 0.3314, 0.5999], ["O", 0.2425, 0.3337, 0.9054], ["N", 0.2664, 0.1562, 0.8543], ["La", 0.1825, 0.2744, 0.8081], ["La", 0.3998, 0.2736, 0.8702], ["O", 0.503, 0.6259, 0.6709], ["La", 0.2556, 0.482, 0.454], ["N", 0.7399, 0.1293, 0.8224], ["O", 0.7429, 0.0524, 0.6741], ["O", 0.7547, 0.7017, 0.549], ["La", 0.9171, 0.1757, 0.5602], ["La", 0.137, 0.8261, 0.7171], ["O", 0.878, 0.0761, 0.7539], ["La", 0.7069, 0.1574, 0.7619], ["La", 0.2629, 0.8047, 0.6116], ["La", 0.5621, 0.7367, 0.5757], ["N", 0.8604, 0.9818, 0.5528], ["O", 0.17, 0.8666, 0.7776], ["O", 0.2834, 0.2877, 0.4577], ["La", 0.9413, 0.3283, 0.6479], ["O", 0.1926, 0.7238, 0.6648], ["O", 0.0875, 0.388, 0.604], ["O", 0.5277, 0.1124, 0.7291], ["O", 0.1316, 0.1336, 0.4345], ["O", 0.5349, 0.7104, 0.9617], ["O", 0.0077, 0.2795, 0.8553], ["O", 0.4036, 0.4862, 0.7394], ["La", 0.771, 0.5161, 0.5673], ["O", 0.6976, 0.4962, 0.5074], ["O", 0.924, 0.0771, 0.8834], ["O", 0.9302, 0.8366, 0.8326], ["N", 0.8089, 0.8068, 0.4561], ["La", 0.5428, 0.8183, 0.6731], ["La", 0.0602, 0.7301, 0.7995], ["N", 0.1163, 0.7127, 0.5821], ["O", 0.3742, 0.3432, 0.8081], ["N", 0.2491, 0.0854, 0.9461], ["La", 0.8746, 0.0792, 0.9421], ["La", 0.7019, 0.6769, 0.4891], ["La", 0.4371, 0.2925, 0.7494], ["La", 0.1113, 0.1515, 0.8903], ["La", 0.0929, 0.5731, 0.6279], ["La", 0.4761, 0.814, 0.7777], ["O", 0.0427, 0.6412, 0.8622], ["O", 0.089, 0.2414, 0.6753], ["O", 0.3771, 0.6679, 0.5856], ["O", 0.5247, 0.7196, 0.5126], ["La", 0.7616, 0.9887, 0.6139], ["N", 0.6464, 0.7402, 0.8112], ["La", 0.8749, 0.9509, 0.7034], ["La", 0.4047, 0.0659, 0.6007], ["La", 0.69, 0.8085, 0.9414], ["O", 0.3429, 0.1164, 0.5371]]}, "structure_after_r2scan": {"lattice_angstrom": [[12.272, 0.0, 0.0], [0.0, 12.272, 0.0], [0.0, 0.0, 37.246]], "sites_fractional": [["Ga", 0.0336, 0.0208, 0.4125], ["Ga", 0.2414, 0.2207, 0.411], ["Ga", 0.9574, 0.4262, 0.4222], ["Ga", 0.2372, 0.7179, 0.4092], ["Ga", 0.5706, 0.0421, 0.4234], ["Ga", 0.756, 0.2351, 0.4132], ["Ga", 0.5321, 0.5407, 0.417], ["Ga", 0.7482, 0.7441, 0.4136], ["Sb", 0.1242, 0.3701, 0.3719], ["Sb", 0.3947, 0.1181, 0.3746], ["Sb", 0.1305, 0.8702, 0.3713], ["Sb", 0.3851, 0.623, 0.3693], ["Sb", 0.6268, 0.3785, 0.3757], ["Sb", 0.8826, 0.1176, 0.3702], ["Sb", 0.6319, 0.8836, 0.3742], ["Sb", 0.8812, 0.6089, 0.3764], ["Ga", 0.0008, 0.2492, 0.3296], ["Ga", 0.2598, 0.0042, 0.3314], ["Ga", 0.9953, 0.7423, 0.3318], ["Ga", 0.2484, 0.4973, 0.33], ["Ga", 0.502, 0.2562, 0.3321], ["Ga", 0.7521, 0.9991, 0.3295], ["Ga", 0.5056, 0.7597, 0.3304], ["Ga", 0.7494, 0.4981, 0.332], ["Sb", 0.125, 0.125, 0.2883], ["Sb", 0.375, 0.375, 0.2883], ["Sb", 0.125, 0.625, 0.2883], ["Sb", 0.375, 0.875, 0.2883], ["Sb", 0.625, 0.125, 0.2883], ["Sb", 0.875, 0.375, 0.2883], ["Sb", 0.625, 0.625, 0.2883], ["Sb", 0.875, 0.875, 0.2883], ["Ga", 0.0, 0.0, 0.2471], ["Ga", 0.25, 0.25, 0.2471], ["Ga", 0.0, 0.5, 0.2471], ["Ga", 0.25, 0.75, 0.2471], ["Ga", 0.5, 0.0, 0.2471], ["Ga", 0.75, 0.25, 0.2471], ["Ga", 0.5, 0.5, 0.2471], ["Ga", 0.75, 0.75, 0.2471], ["Sb", 0.125, 0.375, 0.2059], ["Sb", 0.375, 0.125, 0.2059], ["Sb", 0.125, 0.875, 0.2059], ["Sb", 0.375, 0.625, 0.2059], ["Sb", 0.625, 0.375, 0.2059], ["Sb", 0.875, 0.125, 0.2059], ["Sb", 0.625, 0.875, 0.2059], ["Sb", 0.875, 0.625, 0.2059], ["Ga", 0.0, 0.25, 0.1647], ["Ga", 0.25, 0.0, 0.1647], ["Ga", 0.0, 0.75, 0.1647], ["Ga", 0.25, 0.5, 0.1647], ["Ga", 0.5, 0.25, 0.1647], ["Ga", 0.75, 0.0, 0.1647], ["Ga", 0.5, 0.75, 0.1647], ["Ga", 0.75, 0.5, 0.1647], ["Sb", 0.125, 0.125, 0.1236], ["Sb", 0.375, 0.375, 0.1236], ["Sb", 0.125, 0.625, 0.1236], ["Sb", 0.375, 0.875, 0.1236], ["Sb", 0.625, 0.125, 0.1236], ["Sb", 0.875, 0.375, 0.1236], ["Sb", 0.625, 0.625, 0.1236], ["Sb", 0.875, 0.875, 0.1236], ["Ga", 0.9991, 0.0052, 0.0796], ["Ga", 0.2452, 0.2492, 0.0805], ["Ga", 0.9982, 0.5048, 0.0816], ["Ga", 0.2402, 0.7596, 0.0811], ["Ga", 0.4964, 0.0048, 0.0814], ["Ga", 0.7463, 0.2513, 0.0808], ["Ga", 0.5022, 0.5045, 0.0822], ["Ga", 0.749, 0.7463, 0.0828], ["Sb", 0.1202, 0.3795, 0.0383], ["Sb", 0.3755, 0.1315, 0.0376], ["Sb", 0.129, 0.891, 0.0362], ["Sb", 0.3804, 0.6411, 0.0429], ["Sb", 0.6252, 0.3832, 0.0387], ["Sb", 0.8688, 0.1313, 0.0371], ["Sb", 0.6123, 0.8633, 0.0421], ["Sb", 0.8808, 0.6357, 0.0407], ["Ga", 0.9628, 0.2909, 0.9924], ["Ga", 0.2774, 0.9975, 0.9872], ["Ga", 0.9845, 0.7768, 0.9948], ["Ga", 0.3037, 0.469, 0.0085], ["Ga", 0.4512, 0.3137, 0.0023], ["Ga", 0.7589, 0.9611, 0.004], ["Ga", 0.4651, 0.7907, 0.9921], ["Ga", 0.7703, 0.4971, 0.9999], ["O", 0.6328, 0.2765, 0.7385], ["O", 0.894, 0.8551, 0.6355], ["La", 0.0804, 0.1313, 0.738], ["O", 0.875, 0.8766, 0.9825], ["La", 0.0286, 0.2264, 0.4728], ["O", 0.7709, 0.3068, 0.5581], ["O", 0.9953, 0.9762, 0.4587], ["La", 0.8141, 0.6834, 0.6582], ["O", 0.9922, 0.4636, 0.6764], ["N", 0.5358, 0.2874, 0.5183], ["O", 0.4174, 0.6629, 0.812], ["O", 0.7422, 0.5645, 0.707], ["La", 0.2214, 0.3084, 0.5582], ["O", 0.9293, 0.1249, 0.6219], ["N", 0.3972, 0.8056, 0.7176], ["O", 0.2901, 0.517, 0.9595], ["La", 0.0369, 0.485, 0.738], ["O", 0.1463, 0.9412, 0.8769], ["La", 0.8155, 0.9832, 0.4892], ["N", 0.0772, 0.32, 0.7612], ["La", 0.6064, 0.4405, 0.702], ["La", 0.098, 0.0418, 0.6407], ["La", 0.4218, 0.8124, 0.474], ["N", 0.2075, 0.6794, 0.4549], ["N", 0.4341, 0.8953, 0.8351], ["O", 0.4364, 0.2788, 0.6899], ["La", 0.3318, 0.6018, 0.7056], ["La", 0.2487, 0.9899, 0.8108], ["N", 0.0496, 0.7082, 0.9555], ["La", 0.8111, 0.2105, 0.8612], ["N", 0.6996, 0.9858, 0.9577], ["La", 0.4923, 0.4747, 0.5194], ["N", 0.5785, 0.5332, 0.577], ["N", 0.0894, 0.9655, 0.6961], ["O", 0.6733, 0.7771, 0.6224], ["N", 0.4141, 0.518, 0.8864], ["O", 0.0505, 0.7856, 0.5165], ["La", 0.9299, 0.9811, 0.8135], ["La", 0.942, 0.7695, 0.5723], ["La", 0.7227, 0.2987, 0.4935], ["La", 0.2342, 0.2584, 0.9605], ["O", 0.8256, 0.5138, 0.8731], ["N", 0.8566, 0.3257, 0.439], ["O", 0.1995, 0.9547, 0.5903], ["La", 0.9002, 0.5606, 0.9287], ["N", 0.4511, 0.3002, 0.9516], ["La", 0.2394, 0.7108, 0.9637], ["O", 0.8804, 0.4102, 0.9784], ["N", 0.3582, 0.8773, 0.9701], ["La", 0.0155, 0.7805, 0.4592], ["O", 0.2621, 0.7267, 0.9027], ["O", 0.6252, 0.7935, 0.885], ["O", 0.943, 0.7581, 0.7187], ["La", 0.0394, 0.793, 0.8956], ["La", 0.6, 0.1688, 0.6721], ["O", 0.8974, 0.5977, 0.6105], ["La", 0.4252, 0.5038, 0.6173], ["La", 0.7756, 0.7003, 0.8498], ["O", 0.8647, 0.1636, 0.4977], ["La", 0.2777, 0.286, 0.6567], ["La", 0.9695, 0.462, 0.8379], ["La", 0.579, 0.1379, 0.9452], ["O", 0.6718, 0.3349, 0.6535], ["O", 0.1749, 0.4776, 0.831], ["O", 0.4503, 0.5131, 0.4573], ["La", 0.4277, 0.1673, 0.4875], ["La", 0.2246, 0.5111, 0.8932], ["N", 0.6626, 0.1466, 0.4436], ["O", 0.6282, 0.652, 0.4295], ["O", 0.0607, 0.4235, 0.4594], ["N", 0.5819, 0.1018, 0.6095], ["O", 0.7179, 0.8031, 0.7036], ["La", 0.7948, 0.6838, 0.7524], ["N", 0.4942, 0.0859, 0.8942], ["La", 0.5828, 0.2731, 0.5839], ["La", 0.5978, 0.9726, 0.8555], ["O", 0.2738, 0.4816, 0.6579], ["La", 0.4443, 0.7129, 0.8705], ["La", 0.3277, 0.9644, 0.9023], ["La", 0.3521, 0.0039, 0.7094], ["La", 0.215, 0.674, 0.5335], ["La", 0.1764, 0.9945, 0.5312], ["O", 0.2759, 0.4729, 0.5191], ["O", 0.301, 0.0835, 0.6506], ["N", 0.9428, 0.5824, 0.788], ["La", 0.3416, 0.5031, 0.797], ["O", 0.0165, 0.2167, 0.9534], ["O", 0.7471, 0.1854, 0.9179], ["N", 0.2753, 0.1084, 0.7549], ["N", 0.0914, 0.1779, 0.531], ["O", 0.4406, 0.8593, 0.6186], ["O", 0.7273, 0.5754, 0.9593], ["O", 0.4846, 0.9871, 0.461], ["La", 0.4903, 0.5014, 0.9411], ["O", 0.1911, 0.6014, 0.7548], ["O", 0.8444, 0.7327, 0.9098], ["O", 0.3031, 0.8446, 0.5157], ["O", 0.0762, 0.0894, 0.8056], ["N", 0.3735, 0.3148, 0.5994], ["O", 0.2214, 0.3153, 0.9037], ["N", 0.2663, 0.1301, 0.8563], ["La", 0.1669, 0.2716, 0.812], ["La", 0.3933, 0.2513, 0.8733], ["O", 0.4958, 0.6032, 0.6691], ["La", 0.2492, 0.4711, 0.458], ["N", 0.7342, 0.0896, 0.8192], ["O", 0.7406, 0.0428, 0.6736], ["O", 0.7983, 0.6751, 0.5439], ["La", 0.9127, 0.1604, 0.5597], ["La", 0.1278, 0.7966, 0.7215], ["O", 0.8857, 0.0384, 0.7524], ["La", 0.7044, 0.1095, 0.758], ["La", 0.2564, 0.7848, 0.6194], ["La", 0.5442, 0.7312, 0.5774], ["N", 0.8459, 0.9749, 0.5508], ["O", 0.1267, 0.8504, 0.7846], ["O", 0.2869, 0.2747, 0.4554], ["La", 0.9534, 0.3006, 0.6485], ["O", 0.1836, 0.6925, 0.6693], ["O", 0.0961, 0.3557, 0.6071], ["O", 0.5231, 0.0705, 0.7296], ["O", 0.1305, 0.1283, 0.4267], ["O", 0.5097, 0.6995, 0.9545], ["O", 0.9933, 0.2765, 0.8536], ["O", 0.4291, 0.4659, 0.742], ["La", 0.7666, 0.506, 0.57], ["O", 0.6911, 0.4825, 0.5066], ["O", 0.9149, 0.0582, 0.8803], ["O", 0.9384, 0.8018, 0.8382], ["N", 0.8179, 0.7917, 0.4559], ["La", 0.5477, 0.7934, 0.6749], ["La", 0.0881, 0.6867, 0.8094], ["N", 0.1214, 0.6901, 0.5857], ["O", 0.3694, 0.3176, 0.81], ["N", 0.2341, 0.0779, 0.9458], ["La", 0.8703, 0.0664, 0.9414], ["La", 0.7072, 0.6648, 0.4909], ["La", 0.4344, 0.2499, 0.7518], ["La", 0.1022, 0.1338, 0.8887], ["La", 0.0944, 0.5482, 0.6312], ["La", 0.4981, 0.8008, 0.7805], ["O", 0.0451, 0.6062, 0.8774], ["O", 0.0909, 0.2092, 0.675], ["O", 0.3622, 0.6577, 0.5829], ["O", 0.5397, 0.7345, 0.5125], ["La", 0.7526, 0.9739, 0.6124], ["N", 0.6761, 0.7587, 0.7982], ["La", 0.8764, 0.9316, 0.6983], ["La", 0.3986, 0.0426, 0.5986], ["La", 0.6933, 0.7801, 0.9437], ["O", 0.333, 0.1055, 0.5376]]}, "definitions": "The barrier for holes is the channel's valence edge less the insulator's, and that for electrons is the insulator's conduction edge less the channel's. By our own rule, the glass's valence edge passes over one filled level for every 20 anions, which in oxides usually puts it 0.2 to 0.7 eV under the highest, and with nitrogen can put it further. Its conduction edge passes over up to as many empty levels that are spread over fewer than ten atoms.", "run_times": ["r²SCAN and HSE06 on the channel's crystal in our DFT code (8 atoms): 64 s on 16 vCPUs (AMD EPYC).", "melt, quench and vibrations of the glass with PET-MAD, 6 runs (92 atoms): 809 to 1,671 s each on 4 vCPUs (AMD EPYC, Intel Xeon).", "r²SCAN relaxation of the glass in our DFT code, 6 runs (92 atoms): 412 to 1,314 s each on 16 vCPUs (AMD EPYC).", "levels of the glass in our DFT code, once with HSE06 and twice with dielectric-dependent PBE0, 6 runs (92 atoms): 327 to 481 s each on 16 vCPUs (AMD EPYC).", "melt and quench of the insulator on the channel with PET-MAD, 10 runs (239 atoms): 1,060 to 2,718 s each on 16 vCPUs (AMD EPYC).", "r²SCAN relaxation of the stack in our DFT code, 10 runs (239 atoms): 495 to 1,188 s each on 16 vCPUs (AMD EPYC, Intel Xeon)."]}